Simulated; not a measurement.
{"series": "Crystals in P4/mmm with 1 Ti and 1 X in the primitive cell: Hall coefficients", "what_changes": "the element X, and at times its site or the structure's type", "about": "These values are gathered from the members' own records, and the series may have further members that aren't given here. A pair of members is compared in the methods that have both. The methods disagree on it if two put it in opposite orders, each by more than any stated margin, and it's otherwise too close to tell if one is within that margin. Signs are counted likewise. A percentage is null where the mean size is within the margin. Agreement between methods doesn't show that they're right.", "quantities": [{"quantity": "the mean weak-field Hall coefficient at 295 K, for equal mean free paths, in 1e-10 m³/C", "methods_and_checks": ["Plane-wave PAW DFT, on perfect crystals at zero pressure, some of which may really be disordered, or stable only at another pressure or temperature. The main method is r²SCAN. Every method takes the main one's 0 K lattice. The transport is semiclassical, and the scattering isn't calculated: all states are assumed to have equal paths. The mean is a third of the Hall tensor's trace, and is negative for electrons. Our Hall coefficients missed their lab check, which was fixed beforehand for equal paths. In 15 nonmagnetic compounds at room temperature, two of them silicides and none an aluminide, the main method's differed from the measured ones by a median 59%, with one sign wrong, and 5 of 14 elements' signs were wrong too. For equal times the compounds' differed by 57%, with no sign wrong. With the phonons' own scattering they differed by 39%, with no sign wrong, in the 14 that gave a value. Most of the measurements are of films or were read off figures, and three doubtful ones were left out. Other studies of three of our worst misses, which we looked for only afterwards, differ from those used by up to tenfold and lie nearer to ours, so these figures may overstate our errors up to twofold."], "members": [{"member": "TiAl (P4/mmm)", "note": "For a field along at least one axis, the Hall coefficient's sign depends on the scattering. In r²SCAN its bands' parts of the mean Hall coefficient for equal paths nearly cancel, so unequal scattering could change even its sign.", "r²SCAN": -0.115, "PBEsol": -0.012, "LAK": -0.125, "HSE06": -0.333}, {"member": "TiGa (P4/mmm)", "r²SCAN": -0.334, "PBEsol": -0.1, "LAK": -0.25, "HSE06": -0.45, "r²SCAN with spin–orbit coupling": -0.335}, {"member": "TiIr (P4/mmm)", "note": "In HSE06 the program warned of a possible lower state, with a gap or unpaired spins, though true metals can get that warning too. None was searched for. Its lattice has imaginary harmonic phonons at 295 K in r²SCAN, PBEsol and RPBE, of up to 14i meV. Whether the real crystal keeps this structure wasn't calculated. In r²SCAN, PBEsol and RPBE the program warned that its phonons hadn't converged with their meshes. The mean Hall coefficient's sign depends on the scattering: r²SCAN's for equal paths is the opposite of that for equal times, and so may be wrong. In r²SCAN its bands' parts of the mean Hall coefficient for equal paths nearly cancel, so unequal scattering could change even its sign.", "r²SCAN": -0.251, "PBEsol": -0.257, "LAK": -0.449, "HSE06": -0.7, "r²SCAN with spin–orbit coupling": -0.293}], "agreement": {"margin": 0.05, "all methods": {"on_each_member's_sign": {"agree": 2, "disagree": 0, "too_close_to_tell": 1}, "on_each_pair's_order": {"agree": 2, "disagree": 1}}, "PBEsol against r²SCAN": {"on_each_member's_sign": {"agree": 2, "disagree": 0, "too_close_to_tell": 1}, "on_each_pair's_order": {"agree": 2, "disagree": 1}, "mean_difference": 0.11, "mean_absolute_difference_as_percent_of_the_mean_size": 49.0, "mean_absolute_difference_in_changes_between_members_as_percent_of_their_mean_size": 109.6}, "LAK against r²SCAN": {"on_each_member's_sign": {"agree": 3, "disagree": 0}, "on_each_pair's_order": {"agree": 2, "disagree": 1}, "mean_difference": -0.0413, "mean_absolute_difference_as_percent_of_the_mean_size": 41.7, "mean_absolute_difference_in_changes_between_members_as_percent_of_their_mean_size": 128.8}, "HSE06 against r²SCAN": {"on_each_member's_sign": {"agree": 3, "disagree": 0}, "on_each_pair's_order": {"agree": 2, "disagree": 1}, "mean_difference": -0.261, "mean_absolute_difference_as_percent_of_the_mean_size": 111.9, "mean_absolute_difference_in_changes_between_members_as_percent_of_their_mean_size": 152.1}, "r²SCAN with spin–orbit coupling against r²SCAN": {"on_each_member's_sign": {"agree": 2, "disagree": 0}, "on_each_pair's_order": {"agree": 0, "disagree": 0, "too_close_to_tell": 1}, "mean_difference": -0.0215, "mean_absolute_difference_as_percent_of_the_mean_size": 7.4, "mean_absolute_difference_in_changes_between_members_as_percent_of_their_mean_size": 49.4}}}, {"quantity": "the mean weak-field Hall coefficient at 295 K, for equal relaxation times, in 1e-10 m³/C", "methods_and_checks": ["Plane-wave PAW DFT, on perfect crystals at zero pressure, some of which may really be disordered, or stable only at another pressure or temperature. The main method is r²SCAN. Every method takes the main one's 0 K lattice. The transport is semiclassical, and the scattering isn't calculated: all states are assumed to have equal times. The mean is a third of the Hall tensor's trace, and is negative for electrons. Our Hall coefficients missed their lab check, which was fixed beforehand for equal paths. In 15 nonmagnetic compounds at room temperature, two of them silicides and none an aluminide, the main method's differed from the measured ones by a median 59%, with one sign wrong, and 5 of 14 elements' signs were wrong too. For equal times the compounds' differed by 57%, with no sign wrong. With the phonons' own scattering they differed by 39%, with no sign wrong, in the 14 that gave a value. Most of the measurements are of films or were read off figures, and three doubtful ones were left out. Other studies of three of our worst misses, which we looked for only afterwards, differ from those used by up to tenfold and lie nearer to ours, so these figures may overstate our errors up to twofold."], "members": [{"member": "TiAl (P4/mmm)", "note": "For a field along at least one axis, the Hall coefficient's sign depends on the scattering. In r²SCAN its bands' parts of the mean Hall coefficient for equal paths nearly cancel, so unequal scattering could change even its sign.", "r²SCAN": -0.954, "PBEsol": -1.06, "LAK": -0.887, "HSE06": -0.594}, {"member": "TiGa (P4/mmm)", "r²SCAN": -0.833, "PBEsol": -0.963, "LAK": -0.654, "HSE06": -0.633, "r²SCAN with spin–orbit coupling": -0.832}, {"member": "TiIr (P4/mmm)", "note": "In HSE06 the program warned of a possible lower state, with a gap or unpaired spins, though true metals can get that warning too. None was searched for. Its lattice has imaginary harmonic phonons at 295 K in r²SCAN, PBEsol and RPBE, of up to 14i meV. Whether the real crystal keeps this structure wasn't calculated. In r²SCAN, PBEsol and RPBE the program warned that its phonons hadn't converged with their meshes. The mean Hall coefficient's sign depends on the scattering: r²SCAN's for equal paths is the opposite of that for equal times, and so may be wrong. In r²SCAN its bands' parts of the mean Hall coefficient for equal paths nearly cancel, so unequal scattering could change even its sign.", "r²SCAN": 0.769, "PBEsol": 0.788, "LAK": 0.646, "HSE06": 0.615, "r²SCAN with spin–orbit coupling": 0.591}], "agreement": {"margin": 0.05, "all methods": {"on_each_member's_sign": {"agree": 3, "disagree": 0}, "on_each_pair's_order": {"agree": 2, "disagree": 0, "too_close_to_tell": 1}}, "PBEsol against r²SCAN": {"on_each_member's_sign": {"agree": 3, "disagree": 0}, "on_each_pair's_order": {"agree": 3, "disagree": 0}, "mean_difference": -0.0723, "mean_absolute_difference_as_percent_of_the_mean_size": 10.0, "mean_absolute_difference_in_changes_between_members_as_percent_of_their_mean_size": 8.6}, "LAK against r²SCAN": {"on_each_member's_sign": {"agree": 3, "disagree": 0}, "on_each_pair's_order": {"agree": 3, "disagree": 0}, "mean_difference": 0.041, "mean_absolute_difference_as_percent_of_the_mean_size": 14.4, "mean_absolute_difference_in_changes_between_members_as_percent_of_their_mean_size": 17.5}, "HSE06 against r²SCAN": {"on_each_member's_sign": {"agree": 3, "disagree": 0}, "on_each_pair's_order": {"agree": 2, "disagree": 0, "too_close_to_tell": 1}, "mean_difference": 0.135, "mean_absolute_difference_as_percent_of_the_mean_size": 27.9, "mean_absolute_difference_in_changes_between_members_as_percent_of_their_mean_size": 29.8}, "r²SCAN with spin–orbit coupling against r²SCAN": {"on_each_member's_sign": {"agree": 2, "disagree": 0}, "on_each_pair's_order": {"agree": 1, "disagree": 0}, "mean_difference": -0.0885, "mean_absolute_difference_as_percent_of_the_mean_size": 11.2, "mean_absolute_difference_in_changes_between_members_as_percent_of_their_mean_size": 11.2}}}, {"quantity": "the mean weak-field Hall coefficient at 295 K, for the phonons' own scattering, in 1e-10 m³/C", "methods_and_checks": ["Plane-wave PAW DFT, on perfect crystals at zero pressure, some of which may really be disordered, or stable only at another pressure or temperature. The main method is r²SCAN. The linearised Boltzmann equation was solved at 295 K, at each functional's own 0 K lattice and without spin–orbit coupling, with harmonic phonons and their couplings from density-functional perturbation theory. It leaves out thermal expansion, anharmonicity, defects and all other scattering. The mean is a third of the Hall tensor's trace, and is negative for electrons. Our Hall coefficients missed their lab check, which was fixed beforehand for equal paths. In 15 nonmagnetic compounds at room temperature, two of them silicides and none an aluminide, the main method's differed from the measured ones by a median 59%, with one sign wrong, and 5 of 14 elements' signs were wrong too. For equal times the compounds' differed by 57%, with no sign wrong. With the phonons' own scattering they differed by 39%, with no sign wrong, in the 14 that gave a value. Most of the measurements are of films or were read off figures, and three doubtful ones were left out. Other studies of three of our worst misses, which we looked for only afterwards, differ from those used by up to tenfold and lie nearer to ours, so these figures may overstate our errors up to twofold."], "members": [{"member": "TiAl (P4/mmm)", "r²SCAN": -1.08, "PBEsol": -0.881, "RPBE": -0.954}, {"member": "TiGa (P4/mmm)", "r²SCAN": -0.796, "PBEsol": -0.39, "RPBE": -0.736}, {"member": "TiIr (P4/mmm)", "note": "In HSE06 the program warned of a possible lower state, with a gap or unpaired spins, though true metals can get that warning too. None was searched for. Its lattice has imaginary harmonic phonons at 295 K in r²SCAN, PBEsol and RPBE, of up to 14i meV. Whether the real crystal keeps this structure wasn't calculated. In r²SCAN, PBEsol and RPBE the program warned that its phonons hadn't converged with their meshes. There's no value in r²SCAN, PBEsol and RPBE."}], "agreement": {"margin": 0.05, "all methods": {"on_each_member's_sign": {"agree": 2, "disagree": 0}, "on_each_pair's_order": {"agree": 1, "disagree": 0}}, "PBEsol against r²SCAN": {"on_each_member's_sign": {"agree": 2, "disagree": 0}, "on_each_pair's_order": {"agree": 1, "disagree": 0}, "mean_difference": 0.303, "mean_absolute_difference_as_percent_of_the_mean_size": 32.2, "mean_absolute_difference_in_changes_between_members_as_percent_of_their_mean_size": 72.9}, "RPBE against r²SCAN": {"on_each_member's_sign": {"agree": 2, "disagree": 0}, "on_each_pair's_order": {"agree": 1, "disagree": 0}, "mean_difference": 0.093, "mean_absolute_difference_as_percent_of_the_mean_size": 9.9, "mean_absolute_difference_in_changes_between_members_as_percent_of_their_mean_size": 23.2}}}, {"quantity": "the transverse magnetoresistance at 295 K, in 10 T and for a path of 10 nm, in %", "methods_and_checks": ["Plane-wave PAW DFT, on perfect crystals at zero pressure, some of which may really be disordered, or stable only at another pressure or temperature. The main method is r²SCAN. Every method takes the main one's 0 K lattice. The transport is semiclassical, and the scattering isn't calculated: all states are assumed to have equal paths. It's a mean over three axes at right angles, and has no lab check."], "members": [{"member": "TiAl (P4/mmm)", "r²SCAN": 0.65, "PBEsol": 0.68, "LAK": 0.63, "HSE06": 0.61}, {"member": "TiGa (P4/mmm)", "r²SCAN": 0.51, "PBEsol": 0.57, "LAK": 0.47, "HSE06": 0.45, "r²SCAN with spin–orbit coupling": 0.51}, {"member": "TiIr (P4/mmm)", "note": "In HSE06 the program warned of a possible lower state, with a gap or unpaired spins, though true metals can get that warning too. None was searched for. Its lattice has imaginary harmonic phonons at 295 K in r²SCAN, PBEsol and RPBE, of up to 14i meV. Whether the real crystal keeps this structure wasn't calculated. In r²SCAN, PBEsol and RPBE the program warned that its phonons hadn't converged with their meshes.", "r²SCAN": 0.44, "PBEsol": 0.51, "LAK": 0.4, "HSE06": 0.35, "r²SCAN with spin–orbit coupling": 0.33}], "agreement": {"margin": 0.01, "all methods": {"on_each_member's_sign": {"agree": 3, "disagree": 0}, "on_each_pair's_order": {"agree": 3, "disagree": 0}}, "PBEsol against r²SCAN": {"on_each_member's_sign": {"agree": 3, "disagree": 0}, "on_each_pair's_order": {"agree": 3, "disagree": 0}, "mean_difference": 0.0533, "mean_absolute_difference_as_percent_of_the_mean_size": 10.0, "mean_absolute_difference_in_changes_between_members_as_percent_of_their_mean_size": 19.0}, "LAK against r²SCAN": {"on_each_member's_sign": {"agree": 3, "disagree": 0}, "on_each_pair's_order": {"agree": 3, "disagree": 0}, "mean_difference": -0.0333, "mean_absolute_difference_as_percent_of_the_mean_size": 6.3, "mean_absolute_difference_in_changes_between_members_as_percent_of_their_mean_size": 9.5}, "HSE06 against r²SCAN": {"on_each_member's_sign": {"agree": 3, "disagree": 0}, "on_each_pair's_order": {"agree": 3, "disagree": 0}, "mean_difference": -0.0633, "mean_absolute_difference_as_percent_of_the_mean_size": 11.9, "mean_absolute_difference_in_changes_between_members_as_percent_of_their_mean_size": 23.8}, "r²SCAN with spin–orbit coupling against r²SCAN": {"on_each_member's_sign": {"agree": 2, "disagree": 0}, "on_each_pair's_order": {"agree": 1, "disagree": 0}, "mean_difference": -0.055, "mean_absolute_difference_as_percent_of_the_mean_size": 11.6, "mean_absolute_difference_in_changes_between_members_as_percent_of_their_mean_size": 157.1}}}]}